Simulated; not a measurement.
{"formula": "NiRhIr", "space_group": "C2/m", "property": "band gap", "method": {"name": "HSE06, without phonons or spin–orbit coupling", "program": "dft", "known_error": "In our tests HSE06 closed several narrow gaps, of up to 0.3 eV, and an optical one of 0.75 eV. A zero can also be false where the real crystal has a lower symmetry."}, "caution": "The crystal's structure or ground state is in some doubt; see the notes after the results.", "structure": {"cell": {"a": 8.442, "b": 3.729, "c": 5.224, "beta": 109}, "sites": [["Ni", "4i", 0.169, 0, 0.0798], ["Rh", "4i", 0.4989, 0, 0.2439], ["Ir", "4i", 0.167, 0, 0.5829]], "relaxed_in": "r²SCAN", "starting_structure": "a calculated one from the Alexandria database"}, "values": {"band_gap_eV": 0.0}, "ground_state": {"method": "r²SCAN", "program": "dft", "energy_above_hull_meV_per_atom": 49, "band_gap_eV": 0.0, "band_gap_with_spin_orbit_eV": 0.0, "magnetic_order": "ferromagnetic", "kind_of_order_is_decided_in_this_method": false}, "notes_on_the_results": {"notes": ["Neither spin has a gap at the Fermi level in HSE06.", "The remaining notes are on the crystal's structure and ground state.", "The magnetic order is undecided, since the lowest states are too close to rank with confidence. DFT often gives a metal weak moments that the real one lacks, so this one's may not be real."]}, "run_times": {"this_property": ["HSE06 single point with band energies (6 atoms, 240 k-points, bands at 14 k-points, spin-polarised): 88 s on 16 vCPUs (Intel Xeon).", "HSE06 single point (6 atoms, 240 k-points, spin-polarised): 66 s on 16 vCPUs (Intel Xeon).", "Together these used 41 vCPU-minutes."]}}